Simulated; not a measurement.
{"formula": "PbHfO3", "space_group": "Pbam", "property": "a first look at the mean thermal expansion and, from orthorhombic up, each axis's", "method": {"name": "quasi-harmonic phonons in a learned potential, starting from the crystal as relaxed in r²SCAN", "program": "the learned potential PET-MAD", "settings": {"potential": "PET-MAD"}, "in_general": "The potential, not DFT, relaxes the crystal, whose phonons are calculated with it pulled and pushed. Grüneisen's relation gives the expansion, at the volume of 0 K. A potential's phonons can change erratically with strain. Which axis expands most is often wrong. The potential gives the forces and stresses. Our own scripts relax the crystal and take its compliance and force constants by finite differences, phonopy interpolates those, and the scripts sum over the modes."}, "caution": "Some of these results are doubtful; see the notes after them.", "values": {"mean_linear_thermal_expansion_at_300_K_by_a_learned_potential_in_10⁻⁶/K": null, "mean_linear_thermal_expansion_from_300_to_1000_K_by_a_learned_potential_in_10⁻⁶/K": null, "mean_Grüneisen_parameter_at_300_K_by_a_learned_potential": null, "thermal_pressure_coefficient_at_300_K_by_a_learned_potential_in_MPa/K": null, "Reuss_bulk_modulus_at_300_K_by_a_learned_potential_in_GPa": null, "heat_capacity_at_constant_pressure_at_300_K_by_a_learned_potential_in_J/(K·mol_of_atoms)": null, "thermal_expansion_along_a_at_300_K_by_a_learned_potential_in_10⁻⁶/K": null, "thermal_expansion_along_b_at_300_K_by_a_learned_potential_in_10⁻⁶/K": null, "thermal_expansion_along_c_at_300_K_by_a_learned_potential_in_10⁻⁶/K": null}, "structure": {"cell": {"a": 5.87, "b": 11.734, "c": 8.187}, "sites": [["Pb", "4g", 0.2062, 0.1301, 0], ["Pb", "4h", 0.1994, 0.1246, 0.5], ["Hf", "8i", 0.2413, 0.3762, 0.2504], ["O", "4e", 0, 0, 0.2927], ["O", "4f", 0, 0.5, 0.2683], ["O", "4g", 0.2039, 0.9017, 0], ["O", "4h", 0.2273, 0.8465, 0.5], ["O", "8i", 0.0286, 0.2394, 0.2221]], "relaxed_in": "r²SCAN", "starting_structure": "a measured one from the Crystallography Open Database"}, "notes_on_the_results": {"notes": ["Thermal expansion, quasi-harmonic to first order, in the learned potential PET-MAD, which learned r²SCAN: not settled, since on a structure that the potential relaxed and DFT didn't, the crystal's phonons, averaged over its pulls and pushes, have an imaginary mode of 39i cm⁻¹ at q = (0.29, 0.42, 0.06), which has 75% of its kinetic energy on Pb. It may be unstable, or turn so under a slight strain, but a potential can also invent such a mode. Here q is in the reciprocal axes of the conventional cell."]}, "run_times": {"this_calculation": ["The learned potential PET-MAD, relaxation (40 atoms): 18 s on 4 vCPUs (Intel Xeon).", "The learned potential PET-MAD, relaxation, and quasi-harmonic phonons in supercells (40-atom unit cell): 10 min on 16 vCPUs (AMD EPYC).", "Together these used 2.7 vCPU-hours."]}}